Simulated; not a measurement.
{"material": "amorphous In₂O₃", "defect": "Pd in place of In", "method": "These results are calculated by density functional theory, in the hybrid HSE06 unless a key names another functional. The film is modelled by 6 periodic cells, with no surface, which were chosen from 8 for a low energy and a wide gap. First the learned potential PET-MAD-S 1.6 quenched them from the melt at about 60 K/ps, with springs to keep hot anions from pairing. r²SCAN then aged each by keeping whichever of over 100 local disturbances lowered it, and r²SCAN+rVV10 relaxed it to zero stress. Plain r²SCAN then relaxed its atoms once more. Each site is a random In atom of a cell. The film only relaxes about the defect, and isn't melted or annealed with it, so an impurity that was there during growth may be bonded otherwise. Our plane-wave PAW DFT code relaxed each charge at fixed volume and spin, first in r²SCAN (500 eV) from distorted starts and from the neighbouring charges' structures, and then in HSE06 (450 eV) from the best of those, at the k-point (¼, ¼, ¼), with Γ too for the band edges. Spin–orbit coupling and zero-point motion are left out. Charged cells have Kumagai and Oba's correction, and vertical levels that of Gake et al., both in our own code, with the film's dielectric constants from perturbation theory in r²SCAN, at Γ in one to three of its cells.", "known_error": "In our tests, mostly on vacancies, H and main-group guests in oxides and nitrides, a site's thermodynamic level in HSE06 moved by 0.05 eV in VASP at the same structures (root mean square), by 0.2 in a cell four times as large, and by 0.2 with 60% more starts, which moved a mean of six sites by 0.1. Most hardly moved, and a few by 1 eV or more. Those starts moved HSE06's vertical levels by 0.4 eV, and formation energies in both HSE06 and r²SCAN by 0.2, apart from two sites in Si₃N₄. Where we compared them, HSE06's gaps of such cells lay from about 1.5 eV under measured ones (SiO₂ and AlN) to about 1 over (Nb₂O₅), so whether a level near an edge is in a real film's gap isn't settled.", "check_against_measurements": "In HSE06, eleven vertical levels in amorphous oxides were 0.9 eV from measured absorption, photoemission and detrapping energies (root mean square), which misses our bar of 0.6, though an absorption also has the attraction that these leave out. The error in a change was 1.2 eV, against 2.1 for predicting none. HSE06's thermodynamic levels in two silicate glasses failed against redox potentials in melts: under 80% of pairs were in order, and changes were worse than predicting none. A melt compensates each charge and these cells don't, and the errors follow the defect's charge, by about 1 eV for each unit.", "definitions": "A level is the Fermi level at which two relaxed charges are equal in energy, whatever barrier lies between them. A vertical level keeps the atoms of its first charge, and has no attraction between electron and hole. Each method's edges are its own highest filled and lowest empty levels of the same cell with nothing added. They can be tail states, and they and the film's own traps can lie on the miscoordinated atoms that a fast quench leaves. U is the level at which a charge gains an electron less that at which it loses one. It is given only at sites where every carrier is on or beside the defect, and the spin on the Pd changes in both steps with no bond between anions made or broken, so its mean needn't be the difference of the mean levels. A carrier counts as spread if under about half of it lies in a sphere of 15 atoms' volume. So small a cell can't hold a shallow, hydrogen-like state. A state with no unpaired electron is spin-restricted. Each method has its own state of each charge, which is the lowest that it found, except that one with a spread carrier has to be 0.7 eV lower to count, and one with a carrier trapped elsewhere 0.5 eV. Charges that weren't tried can be lower, as the film itself can trap further carriers. A bond is any contact within 0.45 Å of the covalent radii's sum that no third atom bridges at over 80°. Formation energies have the Fermi level at the method's own valence edge, and exchange atoms with fcc Pd and tetragonal In. They leave out what the glass itself gained, where undoing the defect shows a gain. If the Pd held all the change, its formal valence would be the charge plus 3. An atom's spin or share is that in its Voronoi cell.", "charges_tried": ["+1", "0", "−1", "−2", "−3"], "site": "4 of 6", "place_angstrom": [0.95, 8.67, 1.76], "bonds_of_the_In_that_was_there_in_r2scan": "O at 2.10, O at 2.14, O at 2.21, O at 2.23, O at 2.25, O at 2.27 Å", "the_host_cells_atoms_by_number_of_bonds_in_r2scan": {"In": {"5": 16, "6": 25, "7": 1}, "O": {"3": 15, "4": 48}}, "structure_before_relaxing_made_from_the_r2scan_host": {"lattice_angstrom": [[11.065, -0.025, -0.082], [-0.024, 11.405, -0.085], [-0.082, -0.088, 11.053]], "positions_angstrom": {"In1": [8.84, 1.53, 5.08], "In2": [5.05, 3.74, 8.71], "In3": [10.46, 8.5, 9.75], "In4": [7.04, 4.01, 0.15], "In5": [0.55, 2.25, 2.66], "In6": [8.77, 4.31, 2.78], "In7": [9.03, 1.55, -0.04], "In8": [5.13, 9.48, 7.34], "In9": [2.78, 7.56, 5.02], "In10": [10.3, 5.1, -0.12], "In11": [3.5, 0.3, 2.47], "In12": [4.04, 6.33, 2.35], "In13": [6.45, 11.08, 4.79], "In14": [0.79, 10.84, 4.86], "In15": [10.57, 0.5, 8.07], "In16": [8.68, 9.42, 6.64], "In17": [0.68, 5.56, 2.95], "In18": [6.05, 3.69, 5.42], "In19": [9.14, 5.66, 5.47], "In20": [1.12, 0.3, 11.08], "In21": [3.44, 1.23, 5.98], "In22": [7.94, 6.73, 8.48], "In23": [7.13, 9.77, 10.16], "In24": [9.36, 10.49, 2.14], "In25": [3.61, 3.4, 1.03], "In26": [8.83, 3.24, 8.22], "In27": [1.51, 9.59, 7.67], "In28": [0.26, 3.2, 5.63], "In29": [6.09, 9.17, 1.9], "In30": [4.16, 6.69, 7.74], "In31": [2.34, 1.89, 8.66], "In32": [6.37, 7.32, 4.93], "In33": [6.74, 1.19, 2.37], "In34": [3.03, 4.42, 5.59], "In35": [4.85, 0.81, 10.42], "In36": [8.91, 7.4, 1.44], "In37": [6.61, 1.07, 7.85], "In38": [2.28, 6.29, -0.33], "In39": [5.52, 6.6, 10.56], "In40": [0.46, 5.95, 7.73], "In41": [3.27, 9.35, 10.58], "O42": [2.46, 5.11, 1.43], "O43": [6.79, 9.26, 5.71], "O44": [5.92, 10.83, 8.83], "O45": [1.77, 0.32, 7.19], "O46": [2.2, 1.81, 1.49], "O47": [1.46, 8.16, 10.7], "O48": [3.85, 5.66, 9.51], "O49": [8.24, 0.14, 3.56], "O50": [5.25, 4.88, 1.05], "O51": [11.07, 9.81, 3.15], "O52": [3.38, 8.84, 8.47], "O53": [11.06, 6.64, 1.18], "O54": [1.44, 3.82, 3.94], "O55": [8.21, 5.45, 1.16], "O56": [10.47, 10.43, 6.42], "O57": [7.01, 3.02, 7.22], "O58": [8.24, 7.32, 6.39], "O59": [6.63, 5.13, 9.47], "O60": [3.58, 2.87, 10.08], "O61": [9.71, 6.15, 3.46], "O62": [7.8, 11.31, 0.62], "O63": [2.48, 11.9, 4.15], "O64": [3.86, 5.81, 4.33], "O65": [0.76, 5.15, 9.63], "O66": [1.99, 7.34, 3.07], "O67": [10.56, 0.79, 1.21], "O68": [7.02, 8.07, 0.27], "O69": [0.31, 10.41, 9.38], "O70": [11.19, 5.28, 5.73], "O71": [10.65, 3.9, 1.74], "O72": [10.04, 2.18, 6.87], "O73": [2.97, 0.06, 9.98], "O74": [0.15, 7.96, 7.95], "O75": [4.93, 11.21, 6.18], "O76": [8.68, 1.02, 8.98], "O77": [7.92, 2.69, 1.58], "O78": [5.33, 7.76, 3.17], "O79": [5.12, 10.16, 11.28], "O80": [4.01, 7.57, 0.57], "O81": [4.88, 1.68, 1.44], "O82": [0.49, 1.75, 9.63], "O83": [9.27, 5.19, 7.66], "O84": [5.41, 10.93, 2.96], "O85": [4.22, 2.85, 4.88], "O86": [8.98, 3.46, 10.27], "O87": [7.91, 0.17, 6.43], "O88": [4.85, 4.81, 6.9], "O89": [4.44, 1.85, 7.85], "O90": [9.27, 6.75, 10.09], "O91": [8.03, 8.84, 2.69], "O92": [10.06, 9.13, 0.68], "O93": [2.37, 6.24, 6.73], "O94": [9.25, 3.55, 4.64], "O95": [10.9, 1.33, 4.36], "O96": [4.63, 7.86, 6.05], "O97": [5.95, 7.7, 8.6], "O98": [6.3, 2.27, 9.95], "O99": [6.77, 1.96, 4.41], "O100": [7.1, 5.35, 4.65], "O101": [8.53, 9.07, 8.74], "O102": [2.01, 3.03, 6.82], "O103": [2.29, 10.34, 1.26], "O104": [1.96, 9.29, 5.66], "Pd105": [0.95, 8.67, 1.76]}}, "gap_in_hse06_ev": 2.11, "gap_in_r2scan_ev": 1.12, "levels": [{"charges": "+1/0", "above_valence_edge_in_hse06_ev": 1.52, "below_conduction_edge_in_hse06_ev": 0.59, "above_valence_edge_in_r2scan_ev": 0.98}, {"charges": "0/−1", "above_valence_edge_in_hse06_ev": 1.78, "below_conduction_edge_in_hse06_ev": 0.34, "above_valence_edge_in_r2scan_ev": 1.32}, {"charges": "−1/−2", "above_valence_edge_in_hse06_ev": 3.54, "below_conduction_edge_in_hse06_ev": -1.42, "notes_on_hse06": ["Here it lies above the conduction edge, so charge −2 is at best metastable."]}, {"charges": "−2/−3", "above_valence_edge_in_hse06_ev": null, "below_conduction_edge_in_hse06_ev": null, "notes_on_hse06": ["Here there is no value, as a carrier is spread over the cell at charge −3."]}], "vertical_levels": [{"from_charge": "0", "to_charge": "+1", "above_valence_edge_in_hse06_ev": 0.03, "below_conduction_edge_in_hse06_ev": 2.09}, {"from_charge": "0", "to_charge": "−1", "above_valence_edge_in_hse06_ev": 2.92, "below_conduction_edge_in_hse06_ev": -0.81, "notes_on_hse06": ["Here it lies within the conduction band."]}, {"from_charge": "−1", "to_charge": "0", "above_valence_edge_in_hse06_ev": 0.69, "below_conduction_edge_in_hse06_ev": 1.42}, {"from_charge": "−2", "to_charge": "−1", "above_valence_edge_in_hse06_ev": 2.12, "below_conduction_edge_in_hse06_ev": -0.01, "notes_on_hse06": ["Here it lies within the conduction band."]}], "u_by_charge_in_hse06_ev": {"0": 0.26, "−1": 1.76}, "gained_by_the_glass_itself_in_hse06_ev": 0.01, "states_in_hse06": [{"charge": "+1", "unpaired_electrons": 0, "carriers": "on or beside the defect", "lowest_of_the_charges_tried_at_fermi_levels": "below 1.52 eV", "formation_energy_in_r2scan_ev": 3.03, "correction_included_in_hse06_ev": 0.11, "bonds_of_the_added_Pd": "O at 1.99, O at 2.02, O at 2.02, O at 2.02, O at 2.04, O at 2.05 Å", "unpaired_electrons_tried_in_either_method": [0, 2, 4], "starts": {"HSE06": 1, "r²SCAN": 15}, "largest_force_ev_per_angstrom": 0.029, "relaxed_positions_of_atoms_that_moved_over_0.15_angstrom": {"In9": [2.77, 7.61, 4.86], "In11": [3.55, 0.14, 2.35], "In12": [4.14, 6.35, 2.24], "In23": [7.59, 10.14, 9.99], "In29": [6.12, 9.29, 1.81], "In30": [4.16, 6.64, 7.55], "In36": [8.8, 7.51, 1.17], "In37": [6.36, 1.04, 7.8], "In38": [2.4, 6.2, -0.38], "In39": [5.56, 6.83, 10.32], "O44": [5.89, 10.81, 8.98], "O47": [1.42, 8.02, 10.85], "O51": [11.04, 9.57, 3.1], "O53": [10.88, 6.91, 1.37], "O58": [8.33, 7.35, 6.28], "O61": [9.86, 6.0, 3.59], "O62": [7.75, 11.35, 0.77], "O63": [2.58, 11.75, 4.08], "O64": [3.61, 5.84, 4.15], "O66": [2.03, 7.53, 2.81], "O68": [7.01, 8.41, 0.02], "O69": [0.44, 10.35, 9.32], "O70": [11.14, 5.08, 5.93], "O72": [9.96, 2.13, 6.99], "O74": [0.33, 7.93, 7.96], "O76": [8.75, 0.48, 9.33], "O78": [5.49, 7.73, 3.03], "O79": [4.67, 10.34, 11.67], "O80": [4.08, 7.57, 0.43], "O91": [8.07, 8.86, 2.52], "O92": [10.25, 9.34, 0.55], "O97": [5.98, 7.63, 8.36], "O101": [8.64, 8.98, 8.6], "O103": [1.99, 10.28, 1.27], "Pd105": [0.81, 8.65, 1.61]}}, {"charge": "0", "unpaired_electrons": 1, "carriers": "on or beside the defect", "lowest_of_the_charges_tried_at_fermi_levels": "above 1.52 eV and below 1.78 eV", "formation_energy_in_r2scan_ev": 4.0, "bonds_of_the_added_Pd": "O at 2.02, O at 2.02, O at 2.04, O at 2.04, O at 2.23 Å", "atoms_with_most_spin": [{"atom": "Pd105", "spin": 0.61}, {"atom": "O66", "spin": 0.22, "from_the_added_atom_angstrom": 2.2, "bonds": "In at 2.10, In at 2.17, Pd at 2.23, In at 2.39 Å"}], "unpaired_electrons_tried_in_either_method": [1, 3], "starts": {"HSE06": 2, "r²SCAN": 14}, "largest_force_ev_per_angstrom": 0.04, "relaxed_positions_of_atoms_that_moved_over_0.15_angstrom": {"In4": [6.94, 4.1, 0.23], "In7": [8.94, 1.64, 0.1], "In11": [3.53, 0.18, 2.37], "In14": [0.81, 10.76, 4.72], "In16": [8.75, 9.41, 6.49], "In23": [7.75, 10.09, 10.08], "In30": [4.2, 6.62, 7.55], "In33": [6.71, 1.29, 2.49], "In35": [4.99, 0.7, 10.6], "In36": [8.74, 7.58, 1.13], "In37": [6.42, 1.01, 7.84], "In39": [5.5, 6.81, 10.37], "In40": [0.61, 5.95, 7.77], "O44": [5.99, 10.78, 9.03], "O48": [3.85, 5.78, 9.38], "O51": [11.04, 9.66, 3.04], "O53": [10.84, 6.98, 1.33], "O60": [3.41, 3.11, 10.04], "O61": [9.82, 6.04, 3.64], "O62": [7.56, 11.51, 0.74], "O63": [2.59, 11.73, 4.12], "O68": [6.91, 8.37, 0.06], "O70": [11.14, 5.08, 5.98], "O73": [3.01, 0.18, 10.1], "O74": [0.33, 7.94, 7.98], "O75": [5.0, 11.22, 6.34], "O76": [8.74, 0.54, 9.32], "O77": [7.86, 2.83, 1.68], "O78": [5.43, 7.74, 3.06], "O79": [4.65, 10.31, 11.71], "O83": [9.12, 5.23, 7.7], "O92": [9.56, 9.5, 0.24], "O97": [5.97, 7.62, 8.39], "O101": [8.63, 8.96, 8.53], "O103": [2.01, 10.34, 1.25], "Pd105": [0.89, 8.7, 1.6]}}, {"charge": "−1", "unpaired_electrons": 0, "carriers": "on or beside the defect", "lowest_of_the_charges_tried_at_fermi_levels": "above 1.78 eV", "formation_energy_in_r2scan_ev": 5.33, "correction_included_in_hse06_ev": 0.09, "bonds_of_the_added_Pd": "O at 2.01, O at 2.02, O at 2.06, O at 2.10 Å", "other_minima": [{"uncorrected_energy_over_this_in_hse06_ev": 0.39, "unpaired_electrons": 0}, {"uncorrected_energy_over_this_in_hse06_ev": 0.56, "unpaired_electrons": 2}], "unpaired_electrons_tried_in_either_method": [0, 2], "starts": {"HSE06": 4, "r²SCAN": 19}, "largest_force_ev_per_angstrom": 0.008, "relaxed_positions_of_atoms_that_moved_over_0.15_angstrom": {"In4": [6.97, 4.18, 0.25], "In5": [0.5, 2.41, 2.64], "In6": [8.7, 4.49, 2.92], "In7": [8.8, 1.67, 0.06], "In8": [5.08, 9.46, 7.57], "In10": [10.22, 5.23, -0.03], "In11": [3.5, 0.24, 2.32], "In13": [6.57, 10.99, 4.79], "In14": [0.88, 10.76, 4.7], "In16": [8.79, 9.28, 6.46], "In17": [0.6, 5.75, 3.02], "In19": [9.18, 5.51, 5.66], "In20": [1.04, 0.46, 11.04], "In21": [3.55, 1.12, 5.94], "In23": [7.55, 9.93, 10.14], "In30": [4.28, 6.57, 7.62], "In33": [6.66, 1.34, 2.5], "In35": [5.07, 0.72, 10.64], "In36": [8.75, 7.62, 1.15], "In39": [5.39, 6.73, 10.52], "In40": [0.64, 5.95, 7.82], "In41": [3.08, 9.45, 10.63], "O43": [7.15, 9.11, 5.22], "O44": [5.99, 10.8, 9.02], "O45": [1.95, 0.27, 7.15], "O48": [3.77, 5.84, 9.45], "O49": [8.32, 0.24, 3.46], "O51": [11.06, 9.69, 3.06], "O52": [3.31, 8.95, 8.56], "O53": [10.83, 6.99, 1.34], "O55": [8.2, 5.61, 1.22], "O60": [3.46, 3.12, 9.95], "O61": [9.77, 6.11, 3.75], "O62": [7.31, 11.64, 0.53], "O63": [2.65, 11.72, 4.11], "O64": [4.2, 5.76, 4.41], "O65": [0.68, 5.28, 9.76], "O66": [2.13, 7.13, 3.23], "O67": [10.43, 0.95, 1.19], "O68": [6.81, 8.31, 0.13], "O70": [11.18, 5.09, 6.01], "O71": [10.62, 4.11, 1.79], "O73": [3.06, 0.24, 10.1], "O75": [5.13, 11.1, 6.3], "O77": [7.81, 2.89, 1.73], "O79": [4.62, 10.33, 11.73], "O81": [4.81, 1.8, 1.52], "O83": [9.16, 5.13, 7.8], "O91": [8.03, 9.0, 2.48], "O92": [9.4, 9.62, 0.16], "O98": [6.25, 2.39, 10.09], "O99": [6.82, 1.89, 4.57], "O101": [8.57, 9.03, 8.53], "O102": [2.13, 2.96, 6.75], "O103": [1.95, 10.46, 1.18], "Pd105": [0.83, 8.81, 1.5]}}, {"charge": "−2", "unpaired_electrons": 1, "carriers": "on or beside the defect", "correction_included_in_hse06_ev": 0.39, "bonds_of_the_added_Pd": "O at 2.19, O at 2.22, O at 2.24, O at 2.34 Å", "atoms_with_most_spin": [{"atom": "Pd105", "spin": 0.79}], "other_minima": [{"uncorrected_energy_over_this_in_hse06_ev": -0.31, "unpaired_electrons": 1, "carriers": "some spread over the cell"}, {"uncorrected_energy_over_this_in_hse06_ev": 0.06, "unpaired_electrons": 1, "carriers": "some spread over the cell"}, {"uncorrected_energy_over_this_in_hse06_ev": 0.23, "unpaired_electrons": 3, "carriers": "some away from the defect"}], "unpaired_electrons_tried_in_either_method": [1, 3], "starts": {"HSE06": 6, "r²SCAN": 21}, "largest_force_ev_per_angstrom": 0.012, "relaxed_positions_of_atoms_that_moved_over_0.15_angstrom": {"In16": [8.74, 9.35, 6.52], "In19": [9.15, 5.55, 5.57], "In23": [7.45, 9.82, 10.18], "In35": [5.09, 0.66, 10.56], "In36": [8.82, 7.52, 1.18], "In37": [6.55, 0.98, 7.75], "O43": [6.87, 9.19, 5.56], "O44": [6.06, 10.77, 8.89], "O47": [1.44, 8.17, 10.55], "O48": [3.77, 5.83, 9.47], "O53": [10.86, 6.75, 1.18], "O60": [3.45, 3.14, 9.94], "O61": [9.76, 6.09, 3.64], "O62": [7.44, 11.62, 0.5], "O64": [4.15, 5.73, 4.38], "O66": [2.09, 7.11, 3.21], "O68": [6.9, 8.12, 0.15], "O70": [11.15, 5.13, 5.96], "O73": [3.09, 0.21, 10.04], "O77": [7.86, 2.82, 1.66], "O79": [5.0, 10.14, 11.36], "O83": [9.11, 5.14, 7.72], "O91": [8.03, 8.89, 2.54], "O92": [9.36, 9.52, 0.19], "O101": [8.55, 9.01, 8.57], "O103": [2.27, 10.51, 1.19], "Pd105": [0.89, 8.81, 1.58]}}, {"charge": "−3", "unpaired_electrons": 0, "carriers": "some spread over the cell", "bonds_of_the_added_Pd": "O at 2.02, O at 2.02, O at 2.06, O at 2.09 Å", "other_minima": [{"uncorrected_energy_over_this_in_hse06_ev": 0.1, "unpaired_electrons": 0}, {"uncorrected_energy_over_this_in_hse06_ev": 0.32, "unpaired_electrons": 2}], "unpaired_electrons_tried_in_either_method": [0, 2], "starts": {"HSE06": 6, "r²SCAN": 19}, "largest_force_ev_per_angstrom": 0.017, "relaxed_positions_of_atoms_that_moved_over_0.15_angstrom": {"In4": [6.96, 4.17, 0.24], "In5": [0.48, 2.41, 2.64], "In6": [8.68, 4.5, 2.92], "In7": [8.8, 1.67, 0.06], "In8": [5.07, 9.47, 7.57], "In10": [10.22, 5.22, -0.03], "In11": [3.48, 0.23, 2.32], "In14": [0.86, 10.76, 4.7], "In16": [8.78, 9.29, 6.46], "In17": [0.59, 5.75, 3.02], "In19": [9.17, 5.52, 5.65], "In20": [1.02, 0.46, 11.04], "In23": [7.54, 9.93, 10.14], "In29": [6.03, 9.31, 1.9], "In30": [4.27, 6.58, 7.62], "In33": [6.65, 1.34, 2.5], "In35": [5.05, 0.72, 10.64], "In36": [8.74, 7.62, 1.15], "In39": [5.39, 6.73, 10.52], "In40": [0.6, 5.95, 7.8], "In41": [3.07, 9.44, 10.62], "O43": [7.15, 9.12, 5.22], "O44": [5.97, 10.8, 9.03], "O45": [1.95, 0.28, 7.16], "O48": [3.78, 5.81, 9.44], "O49": [8.31, 0.24, 3.47], "O51": [11.05, 9.68, 3.06], "O52": [3.29, 8.94, 8.55], "O53": [10.82, 6.99, 1.35], "O55": [8.18, 5.61, 1.22], "O58": [8.16, 7.18, 6.42], "O60": [3.44, 3.11, 9.96], "O61": [9.75, 6.13, 3.73], "O62": [7.3, 11.64, 0.54], "O63": [2.63, 11.73, 4.1], "O64": [4.18, 5.77, 4.4], "O65": [0.68, 5.27, 9.75], "O66": [2.12, 7.14, 3.22], "O67": [10.42, 0.94, 1.19], "O68": [6.81, 8.31, 0.14], "O70": [11.19, 5.12, 5.96], "O71": [10.6, 4.11, 1.79], "O73": [3.04, 0.24, 10.09], "O75": [5.11, 11.11, 6.3], "O77": [7.81, 2.89, 1.73], "O79": [4.61, 10.33, 11.73], "O81": [4.8, 1.81, 1.52], "O83": [9.21, 5.16, 7.79], "O84": [5.44, 11.04, 3.07], "O91": [8.03, 8.99, 2.49], "O92": [9.4, 9.61, 0.16], "O98": [6.23, 2.4, 10.08], "O99": [6.81, 1.9, 4.58], "O101": [8.56, 9.03, 8.53], "O103": [1.94, 10.45, 1.18], "Pd105": [0.82, 8.8, 1.49]}}]}